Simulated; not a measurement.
{"formula": "Sc5Mg2RhPt2", "space_group": "P4/mbm", "property": "electric field gradients and quadrupole couplings", "method": {"name": "r²SCAN", "program": "dft", "known_error": "These runs use's own PAW data, which differ from the ground state's."}, "notes": ["The gradients are for atoms at rest. Vzz is the tensor's principal value of largest size. A coupling is the size of eQVzz/h, for the isotope's tabulated quadrupole moment Q (Stone, IAEA, INDC(NDS)-0833, 2021). A site's number counts its element's sites in the structure's order.", "Spin–orbit coupling is left out, which can move the gradients at and beside Pt. In our tests it moved some heavy elements' by next to nothing, and Bi's in Bi₂Se₃ by over half.", "We haven't compared a gradient at Pt with measurement, so the known error doesn't cover it."], "caution": "Some of these results are doubtful; see the notes after them.", "values": {"sites": {"Sc1": {"Vzz_1e21_V_per_m2": 5.88, "asymmetry": 0.39, "isotope": "45Sc", "quadrupole_coupling_size_MHz": 31.3, "highest_NQR_line_MHz": 6.6}, "Sc2": {"Vzz_1e21_V_per_m2": 4.37, "asymmetry": 0.51, "isotope": "45Sc", "quadrupole_coupling_size_MHz": 23.2, "highest_NQR_line_MHz": 4.84}, "Mg": {"Vzz_1e21_V_per_m2": -0.57, "asymmetry": 0.22, "isotope": "25Mg", "quadrupole_coupling_size_MHz": 2.75, "highest_NQR_line_MHz": 0.817}, "Rh": {"Vzz_1e21_V_per_m2": -2.19, "asymmetry": 0.0}, "Pt": {"Vzz_1e21_V_per_m2": -21.8, "asymmetry": 0.97, "Vzz_axis": "at right angles to c (towards a neighbouring Mg)"}}}, "structure": {"cell": {"a": 11.14, "c": 3.332}, "sites": [["Sc", "2c", 0, 0.5, 0.5], ["Sc", "8j", 0.0648, 0.1912, 0.5], ["Mg", "4g", 0.1763, 0.6763, 0], ["Rh", "2a", 0, 0, 0], ["Pt", "4g", 0.3652, 0.8652, 0]], "relaxed_in": "r²SCAN", "starting_structure": "a calculated one from the Alexandria database"}, "ground_state": {"method": "r²SCAN", "program": "dft", "energy_above_hull_meV_per_atom": 62, "magnetic_order": "none"}, "notes_on_the_results": {"notes": ["By Löwdin's projections in the DFT code, Pt's d orbitals hold 9.05 electrons, and dxy + dx²−y² − (dxz + dyz)/2 − dz² is −0.03, with z along the axis of Vzz. These counts move charge from anions to cations, so they compare only between sites with like neighbours, and to about 0.03 electron. A positive imbalance makes Vzz more positive, but uneven p orbitals, which aren't counted, often outweigh it.", "The gradient at Pt is what is left of large parts that cancel.", "At Sc1, Sc2, Mg and Rh, a coarser mesh of k-points may change the gradient by up to a quarter, or by 0.04 × 10²¹ V/m² where it is small.", "Where the asymmetry is near 1, Vzz's sign and axis say little."]}, "run_times": {"this_property": ["r²SCAN single point with electric field gradients (20 atoms, 416 k-points): 3.4 min on 4 vCPUs (Intel Xeon).", "r²SCAN single point with electric field gradients on a coarser k-mesh as a check (20 atoms, 256 k-points): 2.1 min on 4 vCPUs (Intel Xeon).", "r²SCAN single point (20 atoms, 256 k-points): 23 s on 16 vCPUs (Intel Xeon).", "Together these used 28 vCPU-minutes."]}}